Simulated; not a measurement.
{"formula": "Y6UO12", "space_group": "R-3", "property": "electronic permittivity and Born charges", "method": {"name": "HSE06 perturbation theory, with the ions held, on the structure from r²SCAN", "program": "dft", "known_error": "In our tests of HSE06 on 19 crystals without moments, the electronic permittivity was typically 2% from the measured one, and at worst 35% too low, but no tested crystal had Pa or a heavier actinide."}, "notes": ["The indices and the reflectance, at normal incidence, hold well below the gap and above the vibrations, and the polarisability is by Clausius and Mossotti's relation. A single permittivity is a mean over directions, and the single index and the reflectance follow from the mean electronic permittivity. The principal indices are listed lowest first, and the birefringence is their spread.", "Tensors have x along a and y in the plane of a and b, and a Born tensor is that of the atom at its site's listed position, with a row for each direction of the field. An element's sites are numbered in the structure's order.", "The structure's stability wasn't tested in HSE06.", "The values leave out spin–orbit coupling.", "The remaining notes are on the crystal's structure and ground state.", "Where empty 5f levels set the gap, that in r²SCAN can be far narrower than a hybrid functional's, and we haven't tested it against measurement.", "With spin–orbit coupling a gap in r²SCAN is usually too narrow, so it needn't be nearer the real one than the gap without."], "values": {"electronic_permittivity": 3.88, "refractive_index": 1.97, "principal_refractive_indices": [1.932, 1.987, 1.987], "birefringence": 0.055, "reflectance_below_the_gap": 0.107, "electronic_polarisability_Å3_per_formula_unit": 31.3, "electronic_permittivity_tensor": [[3.95, 0, 0], [0, 3.95, 0], [0, 0, 3.73]], "born_charges_e": [{"site": "Y", "mean": 3.8, "tensor": [[3.92, 0.28, -0.29], [0.17, 3.73, -0.2], [-0.38, 0.21, 3.77]]}, {"site": "U", "mean": 5.88, "tensor": [[6.42, -0.23, 0], [0.23, 6.42, 0], [0, 0, 4.79]]}, {"site": "O1", "mean": -2.49, "tensor": [[-2.7, -0.27, -0.1], [-0.19, -2.49, 0.13], [-0.02, -0.01, -2.27]]}, {"site": "O2", "mean": -2.3, "tensor": [[-1.77, 0.73, -0.34], [0.68, -2.82, 0.94], [-0.36, 0.93, -2.29]]}]}, "structure": {"cell": {"a": 9.945, "c": 9.373}, "sites": [["Y", "18f", 0.0376, 0.2511, 0.6417], ["U", "3a", 0, 0, 0], ["O", "18f", 0.03, 0.2205, 0.3978], ["O", "18f", 0.0358, 0.1958, 0.887]], "relaxed_in": "r²SCAN", "starting_structure": "a calculated one from the Materials Project"}, "ground_state": {"method": "r²SCAN", "program": "dft", "energy_above_hull_meV_per_atom": 0, "magnetic_order": "none"}, "run_times": {"this_property": ["HSE06 single point (19 atoms, 3×3×3 k-mesh): 52 s on 16 vCPUs (AMD EPYC).", "HSE06 DFPT permittivity and Born charges with their ground state (19 atoms, 3×3×3 k-mesh): 5.7 min on 16 vCPUs (AMD EPYC).", "Together these used 1.7 vCPU-hours."]}}